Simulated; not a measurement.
{"formula": "BaSrLaNbO6", "space_group": "P222", "property": "relaxed structure and formation energy", "method": {"name": "r²SCAN", "program": "dft", "known_error": "On oxides and halides in our tests, it missed measured formation enthalpies by 0.07 eV per atom and volumes by 1% on average. Its competing phases and elements may have used any of our builds. Put on one zero, their energies agreed within 0.13 meV per atom in nine of ten, but about one magnetic run in fifty ended in another state."}, "notes": ["The hull is built from a list of measured and predicted phases of these elements, in the same method. Most of those were relaxed by a learned potential and then loosely by DFT, which in a few left the potential's cell as it was.", "In our tests the cohesive energies of 22 transition metals missed by 0.4 eV per atom on average, and a compound carries its elements' errors in proportion.", "A label such as Ba1 counts that element's sites, in the structure's order.", "The relaxed crystal is itself among the listed phases, one from the Materials Project.", "In a wide-gap oxide of Ti, V, Nb, Ta, Mo or W, the gap in r²SCAN is typically 0 to 15% below the measured edge of absorption, by our tests."], "values": {"formation_energy_eV_per_atom": -3.271, "energy_above_hull_meV_per_atom": 38, "cohesive_energy_eV_per_atom": 6.4, "band_gap_eV": 3.66, "gap_is_direct": false, "least_direct_gap_eV": 3.67, "density_g_per_cm3": 5.83, "volume_Å3_per_atom": 15.75, "magnetic_order": "none", "dimensions_of_bonding": 3, "is_polar": false, "nearest_neighbours_Å": {"Nb–O": 1.99, "La–O": 2.36, "Sr–O": 2.5, "Ba–O": 2.7}, "neighbours": {"Ba1": "8 O (4 at 2.73 and 4 at 2.97 Å) [distorted BaO₈ cube; 4 more O at 3.58 Å]", "Ba2 and Ba4": "12 O at 2.85 to 3.23 Å", "Ba3": "8 O (4 at 2.70 and 4 at 3.13 Å) [4 more O at 3.48 Å]", "Sr1 and Sr2": "8 O (4 at 2.50 to 2.52 and 4 at 3.22 to 3.25 Å) [more O from 3.37 Å]", "Sr3": "8 O (4 at 2.56 and 4 at 3.11 Å) [4 more O at 3.35 Å]", "Sr4": "8 O (4 at 2.60 and 4 at 2.91 Å) [distorted SrO₈ cube]", "La": "6 O at 2.36 to 2.42 Å [LaO₆ octahedron]", "Nb": "6 O at 1.99 to 2.02 Å [NbO₆ octahedron]", "O1": "1 Nb at 2.01 Å, 1 La at 2.40 Å and 3 Ba (1 at 2.70, 1 at 2.97 and 1 at 3.13 Å)", "O2, O4 and O6": "1 Nb at 1.99 to 2.01 Å, 1 La at 2.36 to 2.38 Å, 2 Sr (1 at 2.50 to 2.60 and 1 at 2.91 to 3.22 Å) and 1 Ba at 2.92 to 3.23 Å", "O3": "1 Nb at 1.99 Å, 1 La at 2.38 Å, 2 Ba at 2.73 and 2.85 Å and 1 Sr at 3.25 Å", "O5": "1 Nb at 2.02 Å, 1 La at 2.42 Å, 1 Sr at 2.52 Å and 2 Ba at 3.05 and 3.13 Å"}, "shortest_distances_of_other_pairs_Å": {"Sr–Nb": 3.67, "Sr–La": 3.69, "Ba–Nb": 3.71, "Ba–La": 3.71}, "lowest_mixture_of_other_formulas": [{"formula": "Ba3SrNb2O9", "space_group": "P6_3/m", "share_of_atoms": 0.5, "formation_energy_eV_per_atom": -3.185, "structure_is_from": "the Materials Project"}, {"formula": "La2O3", "space_group": "P-3m1", "share_of_atoms": 0.25, "formation_energy_eV_per_atom": -3.683, "structure_is_from": "the Materials Project"}, {"formula": "Sr4Nb2O9", "space_group": "P6_3/m", "share_of_atoms": 0.25, "formation_energy_eV_per_atom": -3.182, "structure_is_from": "the Materials Project"}], "energy_above_that_mixture_meV_per_atom": 38}, "structure": {"cell": {"a": 8.595, "b": 8.589, "c": 8.534}, "sites": [["Ba", "1a", 0, 0, 0], ["Ba", "1b", 0.5, 0, 0], ["Ba", "1c", 0, 0.5, 0], ["Ba", "1g", 0, 0.5, 0.5], ["Sr", "1d", 0, 0, 0.5], ["Sr", "1e", 0.5, 0.5, 0], ["Sr", "1f", 0.5, 0, 0.5], ["Sr", "1h", 0.5, 0.5, 0.5], ["La", "4u", 0.2519, 0.251, 0.2507], ["Nb", "4u", 0.2533, 0.2488, 0.745], ["O", "4u", 0.0241, 0.2713, 0.7851], ["O", "4u", 0.2036, 0.207, 0.5208], ["O", "4u", 0.2406, 0.022, 0.7927], ["O", "4u", 0.2738, 0.4775, 0.7006], ["O", "4u", 0.2968, 0.2905, 0.9741], ["O", "4u", 0.4795, 0.2244, 0.6972]], "relaxed_in": "r²SCAN", "before_relaxation": {"source": "a calculated one from the Materials Project", "space_group": "P222", "cell": {"a": 8.657, "b": 8.657, "c": 8.672}, "sites": [["Ba", "1a", 0, 0, 0], ["Ba", "1b", 0.5, 0, 0], ["Ba", "1c", 0, 0.5, 0], ["Ba", "1g", 0, 0.5, 0.5], ["Sr", "1d", 0, 0, 0.5], ["Sr", "1e", 0.5, 0.5, 0], ["Sr", "1f", 0.5, 0, 0.5], ["Sr", "1h", 0.5, 0.5, 0.5], ["La", "4u", 0.2524, 0.2506, 0.2519], ["Nb", "4u", 0.2527, 0.2487, 0.7461], ["O", "4u", 0.0223, 0.2838, 0.7781], ["O", "4u", 0.2074, 0.2123, 0.5187], ["O", "4u", 0.2244, 0.02, 0.7865], ["O", "4u", 0.2889, 0.4782, 0.7047], ["O", "4u", 0.293, 0.2866, 0.9766], ["O", "4u", 0.4805, 0.2077, 0.7075]]}}, "notes_on_the_results": {"notes": ["DFT reaches this structure both by itself and after a learned potential has taken the relaxation's first steps. No distortion of lower symmetry was looked for, except any that an order of spins or orbitals brings, so the crystal may be unstable against one.", "Through their 8 O, Ba1 and Ba3 each share edges with 4 Ba, 2 Sr, 4 La and 4 Nb, and corners with 4 Ba. Through their 12 O, Ba2 and Ba4 each share faces with 4 La and 4 Nb, edges with 2 Ba and 4 Sr, and corners with 4 Ba and 8 Sr. Through their 8 O, Sr1 and Sr2 each share edges with 4 Ba, 2 Sr, 4 La and 4 Nb, and corners with 4 Ba. Through their 8 O, Sr3 and Sr4 each share edges with 2 Ba, 4 Sr, 4 La and 4 Nb, and corners with 4 Ba. Through its 6 O, La shares faces with 2 Ba, edges with 2 Ba and 4 Sr, and corners with 6 Nb. Through its 6 O, Nb shares faces with 2 Ba, edges with 2 Ba and 4 Sr, and corners with 6 La.", "The formation energy is relative to bcc Ba, fcc Sr (ferromagnetic in r²SCAN, unlike the real metal; the moments lower that metal by about 8 meV per Sr atom), double hcp La, bcc Nb and O₂ molecules.", "Learned potentials relaxed some other structures of this formula and put them higher, and DFT didn't calculate them. The nearest is in space group F-43m, and is estimated to lie about 65 meV per atom higher.", "No moments survive from a start with parallel spins.", "The band gap is indirect, from a point near k = (0.13, 0.03, 0.11) to Γ. At their nearest, the two edges' k-points lie 0.13 Å⁻¹ apart. The least direct gap lies at Γ. Here k is in the reciprocal axes of the conventional cell."]}, "run_times": {"relaxation_and_ground_state": ["The learned potential PET-MAD, first guess at the structure, which DFT may not use (40 atoms): 14 s on 4 vCPUs (AMD EPYC).", "r²SCAN single point, 3 runs (40 atoms): from 20 s (3×3×3 k-mesh, spin-polarised) to 23 s (54 k-points) on 16 vCPUs (AMD EPYC), summing to 64 s.", "r²SCAN relaxation, 2 runs (40 atoms, 3×3×3 k-mesh, 5 steps): 30 to 54 s each on 16 vCPUs (Intel Xeon).", "r²SCAN single point with band energies, 3 runs (40 atoms, 3×3×3 k-mesh): from 20 s (bands at 15 k-points) to 60 s (bands at 33 k-points) on 16 vCPUs, summing to 2.1 min.", "Together these used 74 vCPU-minutes."]}}